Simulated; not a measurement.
{"formula": "GaZrMoO6", "space_group": "P4_2nm", "property": "lattice thermal conductivity", "of": {"temperature_K": 300}, "method": {"name": "the phonons' Boltzmann equation with three-phonon, four-phonon and isotope scattering but none by spins, and wave-like tunnelling between branches, on forces from r²SCAN+U", "program": "The DFT code, phono3py 4.13 and FourPhonon 1.3, with our own scripts for the force constants", "known_error": "In our test of r²SCAN near 300 K on 44 crystals that are bonded in three dimensions, it lay typically 13% above single crystals' measured values and 50% above polycrystals', and one in ten was off by a factor of 2. None of those was a metal or a magnet, or held hydrogen."}, "notes": ["The crystal is taken as perfectly ordered, and any mixing of its elements on one kind of site, as in a solid solution, would usually lower the conductivity, and greatly if their masses differ widely.", "The conductivity is a mean over directions, for the perfect lattice as it is at 0 K, whether or not that survives to this temperature.", "The force constants were fitted to the forces in 78 randomly displaced supercells, with Born charges found by perturbation theory with PBEsol+U, on the crystal as relaxed in that, with a U of 4.38 eV on Mo.", "The forces are those of the antiferromagnetic state that was calculated, at 0 K. Heat that the spins carry is left out, and so is their scattering of phonons. That scattering would lower the lattice's part, above all where the spins are disordered. In our test at 300 K, MnF₂, MnO and MnTe, and NiO and Fe₂O₃ with a U, came out at 0.7 to 1.4 times their measured conductivities, but Cr₂O₃ at 3.4 times.", "The strongest bonds set the cubic forces' share, which says little of a loosely held atom.", "The carriers' medians are weighted by the heat that each mode carries, and that of the free path needn't be the product of the other two. These medians follow whichever modes still carry the heat, so more scattering can raise them.", "Branches are counted from the lowest at each wavevector.", "The phonons' mesh has 405 wavevectors, and a listed mode's share of the heat is that of all its equivalent wavevectors together. The modes nearest Γ also stand for the longer waves that the mesh misses, so their shares, and those of the lowest frequencies, depend on the mesh.", "Tunnelling between branches is in the conductivity, and is left out of the shares of the heat and of the medians.", "The heat capacity and the diffusivity too are the vibrations' alone.", "Wavevectors q are in the reciprocal axes of the conventional cell.", "The remaining notes are on the crystal's structure and ground state.", "The gap in r²SCAN+U may be too narrow, but a U on Mo or W can also open a gap in a crystal that is really a metal.", "r²SCAN+U can choose the wrong magnetic order, or give one to a crystal that really has none.", "A U can give moments to a compound with one d electron that really has none, as it does the metal SrVO₃, and VO₂, whose ions really pair."], "values": {"conductivity_W_per_m_K": 4.9, "conductivity_by_axis_W_per_m_K": {"a": 5.1, "b": 5.1, "c": 4.6}, "isotopically_pure_conductivity_W_per_m_K": 4.9, "conductivity_in_100_nm_grains_W_per_m_K": 4.0, "conductivity_by_axis_within_one_100_nm_grain_W_per_m_K": {"a": 4.2, "b": 4.2, "c": 3.7}, "frequency_below_which_heat_is_carried_in_100_nm_grains_cm-1": {"50%": 107, "90%": 245}, "percent_of_heat_by_the_lowest_three_branches_in_100_nm_grains": 43, "lattice_thermal_diffusivity_mm2_per_s": 1.8, "isochoric_heat_capacity_MJ_per_m3_K": 2.77, "heat_carriers": {"median_free_path_nm": 8.4, "median_speed_km_per_s": 3.6, "median_lifetime_ps": 2.4, "percent_of_heat_capacity_that_carries_half_the_heat": 1.5}, "frequency_below_which_heat_is_carried_cm-1": {"50%": 89, "90%": 221}, "percent_of_heat_by_frequency_cm-1": {"0 to 50": 15, "50 to 100": 42, "100 to 150": 18, "150 to 200": 12, "200 to 250": 7, "250 to 300": 3, "over 300": 4}, "percent_of_heat_by_branch": {"1": 20, "2": 13, "3": 18, "4": 10, "5": 4, "6": 3, "7 to 54": 32}, "modes_that_carry_the_most_heat": [{"branch": 3, "at": "q = (1/9, 0, 0)", "equivalent_wavevectors": 4, "frequency_cm-1": 56, "speed_km_per_s": 6.9, "lifetime_ps": 13, "percent_of_heat": 5.9}, {"branch": 3, "at": "q = (0, 0, 1/5)", "equivalent_wavevectors": 2, "frequency_cm-1": 59, "speed_km_per_s": 8.2, "lifetime_ps": 21, "percent_of_heat": 5.6}, {"branch": 4, "at": "q = (1/9, 0, 1/5)", "equivalent_wavevectors": 8, "frequency_cm-1": 82, "speed_km_per_s": 7.5, "lifetime_ps": 6.3, "percent_of_heat": 5.4}, {"branch": 1, "at": "q = (1/9, 0, 0)", "equivalent_wavevectors": 4, "frequency_cm-1": 34, "speed_km_per_s": 4.0, "lifetime_ps": 35, "percent_of_heat": 5.3}, {"branch": 1, "at": "q = (1/9, 0, 1/5)", "equivalent_wavevectors": 8, "frequency_cm-1": 40, "speed_km_per_s": 3.5, "lifetime_ps": 18, "percent_of_heat": 3.4}, {"branch": 2, "at": "q = (1/9, 0, 0)", "equivalent_wavevectors": 4, "frequency_cm-1": 45, "speed_km_per_s": 5.4, "lifetime_ps": 7.8, "percent_of_heat": 2.2}, {"branch": 2, "at": "q = (1/9, 1/9, 0)", "equivalent_wavevectors": 4, "frequency_cm-1": 46, "speed_km_per_s": 3.6, "lifetime_ps": 18, "percent_of_heat": 1.9}, {"branch": 5, "at": "q = (1/9, 1/9, 1/5)", "equivalent_wavevectors": 8, "frequency_cm-1": 107, "speed_km_per_s": 6.7, "lifetime_ps": 2.8, "percent_of_heat": 1.7}], "heat_capacity_weighted_anharmonic_linewidth_percent_of_frequency": 3.8, "cubic_forces_at_classical_thermal_displacements_percent_of_harmonic": 14, "four_phonon_percent_of_heat_carrying_phonons_scattering": 9, "tunnelling_percent_of_conductivity": 16}, "structure": {"cell": {"a": 4.663, "c": 9.373}, "sites": [["Ga", "2a", 0, 0, 0], ["Zr", "2a", 0, 0, 0.3385], ["Mo", "2a", 0, 0, 0.6686], ["O", "4c", 0.1868, 0.1868, 0.833], ["O", "4c", 0.2026, 0.2026, 0.5049], ["O", "4c", 0.2088, 0.2088, 0.1598]], "relaxed_in": "r²SCAN+U (U = 2.7 eV on Mo)", "starting_structure": "a calculated one from the Alexandria database"}, "ground_state": {"method": "r²SCAN+U", "program": "dft", "energy_above_hull_meV_per_atom": 61, "magnetic_order": "antiferromagnetic"}, "notes_on_the_results": {"notes": ["The conductivity would be 9% higher without four-phonon scattering, and 1% lower in the relaxation-time approximation.", "Our own correction for the longest sound waves, which phono3py's mesh samples poorly, gives 12% of the conductivity.", "The grains' walls are taken to scatter every phonon. The conductivity in grains includes 0.78 W/(m K) of tunnelling, which was calculated again with the walls' scattering added to the modes' widths. The values by axis within one grain include tunnelling.", "Tunnelling isn't calculated again for the mean values without four-phonon scattering and with one isotope of each element, but is held at 0.78 W/(m K).", "By the fitted force constants, the lowest optical mode at Γ is 61 cm⁻¹, moving the atoms mostly perpendicular to c, with 63% of its kinetic energy on Zr, 23% on Mo and 13% on O; and the lowest mode of the waves that double the cell, at Z, is 44 cm⁻¹, moving the atoms mostly perpendicular to c, with 56% of its kinetic energy on Zr, 22% on Mo and 17% on Ga. A mode can be low because its atoms are heavy, so these shares needn't show which atom is held most loosely. But a separate calculation by frozen waves gave 49 cm⁻¹ for the lowest optical mode at Γ and 29 cm⁻¹ for the lowest mode of the waves that double the cell. So at least one of the two calculations is off there, and the conductivity may be too.", "A separate calculation of its harmonic spectrum, by frozen waves, found no imaginary mode at its own wavevectors."]}, "run_times": {"this_property": ["Drawing of randomly displaced supercells: 2 s on 4 vCPUs (Intel Xeon).", "r²SCAN+U single point, 82 runs (spin-polarised): from 12 s (54 atoms, 6 k-points) to 1.8 min (90 atoms, 2×2×2 k-mesh) on 16 vCPUs, summing to 55 min.", "PBEsol+U single point, 5 runs (18 atoms, spin-polarised): from 7 s (32 k-points, light settings) to 35 s (192 k-points) on 4 vCPUs, summing to 70 s.", "PBEsol+U search for the lowest filling of the orbitals, 2 runs (18 atoms, 16 k-points, spin-polarised, light settings): 5 to 31 s each on 4 vCPUs (AMD EPYC).", "PBEsol+U relaxation (18 atoms, 75 k-points, spin-polarised, 6 steps): 10 s on 16 vCPUs (AMD EPYC).", "PBEsol+U single point with band energies, 3 runs (18 atoms, 192 k-points, spin-polarised): from 18 s (bands at 20 k-points) to 30 s (bands at 87 k-points) on 16 vCPUs, summing to 73 s.", "PBEsol+U DFPT permittivity and Born charges with their ground state (18 atoms, 64 k-points, further k-points of its own for the field's response, spin-polarised): 67 s on 16 vCPUs (Intel Xeon).", "phono3py and FourPhonon, phonon Boltzmann transport with three-phonon scattering and randomly sampled four-phonon processes, after a fit of force constants to given forces (18 atoms, 405 three-phonon q-points): 2.6 min on 16 vCPUs (AMD EPYC).", "Together these used 16 vCPU-hours."]}}